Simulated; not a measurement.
{"formula": "Cs3IO5", "space_group": "Cmcm", "property": "Seebeck coefficient against doping and temperature", "of": {"carriers": "electrons"}, "method": {"name": "Boltzmann equation at a constant relaxation time, on r²SCAN's bands with spin–orbit coupling", "program": "The DFT code and BoltzTraP2 26.3.1", "known_error": "In our only tests with gaps over 1 eV in r²SCAN, on three oxides and TiCoSb, whose gaps reach 2.2 eV, it fell short of all 14 measured coefficients, typically by a third. Our checks add no k-points between the lines that a note describes, so a value can occasionally be off by several times what they show, above all where many bands cross near an edge, as in a supercell."}, "notes": ["Each mass is that of one parabolic band with as many electrons and the same conductivity or Seebeck coefficient.", "The values without an axis are for grains of all orientations side by side.", "While one sign of carrier conducts, the coefficient depends on how the relaxation time changes with energy, and not on its length. The second set of values has scattering in proportion to the density of states, which in doped crystals missed measurements by more, nearly always falling short, and sometimes had the wrong sign.", "The highest power factor is sought among the dopings of 10¹⁷ to 10²¹ per cm³ that give the coefficient the carriers' own sign, and leave the Fermi level within 0.5 eV of the gap.", "Doping only moves the Fermi level in the static crystal's bands, which is crude at 10²¹ per cm³. Phonon drag and polarons are left out, and whether the crystal can be so doped or so heated isn't calculated.", "The remaining notes are on the crystal's structure and ground state.", "The gap in r²SCAN is typically 20 to 30% too narrow, by our tests."], "structure": {"cell": {"a": 9.696, "b": 8.817, "c": 9.321}, "sites": [["Cs", "4c", 0, 0.2008, 0.25], ["Cs", "8e", 0.2711, 0, 0], ["I", "4c", 0, 0.7415, 0.25], ["O", "4c", 0, 0.5339, 0.25], ["O", "8f", 0, 0.1685, 0.5722], ["O", "8g", 0.1921, 0.7481, 0.25]], "relaxed_in": "r²SCAN", "starting_structure": "a calculated one from the Materials Cloud three-dimensional crystals database, as copied in the data set Massive Atomic Diversity"}, "values": {"net_doping_per_cm3": [1e+18, 1e+19, 1e+20, 1e+21], "seebeck_coefficient_microvolt_per_K": {"300 K": [-433, -240, -85, -29], "600 K": [-526, -330, -152, -54], "900 K": [-589, -392, -206, -75]}, "seebeck_coefficient_with_scattering_by_density_of_states_microvolt_per_K": {"300 K": [-383, -193, -48, 43], "600 K": [-468, -272, -95, 40], "900 K": [-521, -324, -136, 21]}, "seebeck_coefficient_by_axis_microvolt_per_K": {"a": {"300 K": [-432, -240, -85, -21], "600 K": [-525, -329, -150, -50], "900 K": [-586, -389, -203, -75]}, "b": {"300 K": [-433, -240, -85, -23], "600 K": [-525, -329, -150, -41], "900 K": [-584, -387, -200, -59]}, "c": {"300 K": [-433, -241, -86, -40], "600 K": [-529, -333, -155, -66], "900 K": [-595, -398, -213, -87]}}, "conductivity_over_relaxation_time_1e18_per_ohm_m_s": {"300 K": [0.043, 0.42, 3.8, 20], "600 K": [0.038, 0.38, 3.4, 18], "900 K": [0.031, 0.31, 2.8, 16]}, "conductivity_over_relaxation_time_by_axis_1e18_per_ohm_m_s": {"a": {"300 K": [0.046, 0.45, 4.1, 20], "600 K": [0.041, 0.4, 3.7, 18], "900 K": [0.033, 0.33, 3.0, 16]}, "b": {"300 K": [0.038, 0.38, 3.4, 17], "600 K": [0.034, 0.34, 3.1, 15], "900 K": [0.028, 0.27, 2.5, 13]}, "c": {"300 K": [0.043, 0.43, 3.9, 23], "600 K": [0.039, 0.39, 3.6, 21], "900 K": [0.033, 0.32, 3.0, 18]}}, "fermi_level_above_the_conduction_band_bottom_eV": {"300 K": [-0.06, 0.0, 0.11, 0.39], "600 K": [-0.19, -0.07, 0.09, 0.35], "900 K": [-0.34, -0.16, 0.04, 0.31]}, "conductivity_mass_in_electron_masses": {"300 K": [0.66, 0.67, 0.74, 1.4], "600 K": [0.74, 0.75, 0.82, 1.5], "900 K": [0.9, 0.91, 0.99, 1.8]}, "seebeck_mass_in_electron_masses": {"300 K": [0.62, 0.63, 0.64, 0.97], "600 K": [0.65, 0.65, 0.67, 0.91], "900 K": [0.7, 0.7, 0.72, 0.87]}, "highest_power_factor_over_relaxation_time_1e10_W_per_m_K2_s": {"300 K": 3.1, "600 K": 7.9, "900 K": 13}, "doping_at_that_power_factor_per_cm3": {"300 K": 4e+19, "600 K": 1e+20, "900 K": 2e+20}, "seebeck_coefficient_at_that_power_factor_microvolt_per_K": {"300 K": -136, "600 K": -144, "900 K": -153}, "gap_of_these_bands_eV": 2.81}, "ground_state": {"method": "r²SCAN", "program": "dft", "energy_above_hull_meV_per_atom": 0, "magnetic_order": "none"}, "notes_on_the_results": {"notes": ["The bands have a gap of 2.81 eV, against a gap of 2.80 eV without spin–orbit coupling.", "Within 0.3 eV of their bottom, the conduction bands have minima at Γ (one valley).", "The sums count the calculated bands' states within 1.2 eV of the band edges, with BoltzTraP2's limit on the Fermi function's argument (fd._FD_XMAX) set to 60. For the second set, our script finds the mean squared velocity at each energy in bins of 0.005 meV, on up to eight randomly shifted k-meshes.", "BoltzTraP2 interpolated the bands from 195 k-points that symmetry leaves distinct, and misses further points near the edges by about 1 meV. The crystal's lattice planes lie up to 9.3 Å apart, so each k-point near a band edge was put on a line of 12 across the zone, at right angles to those planes. As a check, the sums were repeated with lines of half as many, and with a Fourier series that is smoother from one line to the next, each time with other random shifts. That changes the given tables of Seebeck coefficients and conductivities by 3% or less, with a coefficient's size taken as at least 86 μV/K and at most 500."]}, "run_times": {"this_property": ["r²SCAN+SOC single point with band energies, 3 runs (18 atoms, 32 k-points): from 14 s (bands at 4 k-points) to 58 s (bands at 60 k-points) on 16 vCPUs (AMD EPYC), summing to 92 s.", "r²SCAN+SOC single point with band energies (18 atoms, 32 k-points, bands at 135 k-points): 3.4 min on 16 vCPUs (Intel Xeon).", "BoltzTraP2, band interpolation and Boltzmann transport, 3 runs (18 atoms, 12 bands): from 9 s to 10 s (both of those: 195 irreducible k-points) on 4 vCPUs (AMD EPYC), summing to 29 s.", "BoltzTraP2, band interpolation and search for valleys (18 atoms, 12 bands, 66 irreducible k-points): 3 s on 4 vCPUs (AMD EPYC).", "Together these used 81 vCPU-minutes."]}}